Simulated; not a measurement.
{"formula": "Ag3(PF6)Br2", "space_group": "C2/m", "property": "band gap under pressure", "method": {"name": "r²SCAN, from cells of slightly less and more volume with the shape and atoms relaxed, at 0 K", "program": "dft", "known_error": "In our tests of r²SCAN on nine mostly stiff crystals without moments, the gap's dE/d ln V was on average 1.0 eV from the measured one and its dE/dP 7 meV per GPa, though a soft crystal's error per GPa can be many times that."}, "notes": ["The remaining notes are on the crystal's structure and ground state.", "r²SCAN puts Cu's and Ag's filled d levels too high, so such a compound's gap is typically 1 to 2 eV too narrow, and can close."], "caution": "Some of these results are doubtful; see the notes after them.", "values": {"gap_slope_with_pressure_meV_per_GPa": null, "gap_slope_with_log_volume_eV": null, "least_direct_gap_slope_with_log_volume_eV": 4.01, "hydrostatic_bulk_modulus_GPa": 20.5}, "structure": {"cell": {"a": 13.484, "b": 6.785, "c": 4.58, "beta": 92.04}, "sites": [["Ag", "2a", 0, 0, 0], ["Ag", "4f", 0.25, 0.25, 0.5], ["P", "2d", 0, 0.5, 0.5], ["Br", "4i", 0.1894, 0, 0.1037], ["F", "4i", 0.4087, 0, 0.7182], ["F", "8j", 0.0554, 0.3306, 0.695]], "relaxed_in": "r²SCAN", "starting_structure": "a calculated one from the Alexandria database"}, "ground_state": {"method": "r²SCAN", "program": "dft", "energy_above_hull_meV_per_atom": 0, "band_gap_eV": 2.27, "magnetic_order": "none"}, "notes_on_the_results": {"notes": ["With 2% less and more volume (steps of 0.02 in ln V), and the shape and atoms relaxed, the pressure changes by +0.45 and −0.37 GPa, which is a bulk modulus of 20.5 GPa. Each 1% of volume changes a by 0.18%, b by 0.19% and c by 0.67%, and the angles too.", "The r²SCAN gap changes by −62 meV when squeezed and by +54 meV when stretched. Those make no single slope, as the top of the valence bands moves to another k-point when squeezed. The squeezed side alone gives a dE/d ln V of 3.09 eV and the stretched side 2.68, and neither counts as a result.", "The least direct gap changes by −82 meV when squeezed and by +79 meV when stretched, so its dE/d ln V is 4.01 eV and its dE/dP is −196.2 meV per GPa."]}, "run_times": {"this_property": ["r²SCAN relaxation in a fixed cell, 9 runs (12 atoms, 192 k-points): from 5 s (1 step) to 49 s (4 steps) on 16 vCPUs, summing to 3.0 min.", "r²SCAN single point with band energies, 3 runs (12 atoms, 48 k-points, bands at 64 k-points): 16 to 20 s each on 4 vCPUs (Intel Xeon), summing to 55 s.", "Together these used 51 vCPU-minutes."]}}